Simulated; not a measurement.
{"formula": "LiTl3Zr2Se6", "space_group": "C2/m", "property": "Bader charges", "method": {"name": "r²SCAN+rVV10, with Bader's analysis of the density", "program": "our DFT code", "known_error": "In our tests on over 100 crystals, our DFT code's and VASP's mean charges of an element differed by 0.01 e in the median, and by about 0.3 e at most, in perchlorates, where our DFT code's match a calculation with all the electrons."}, "notes": ["A Bader charge is not an oxidation state: in a salt it's usually smaller, and in an alloy it also counts how the atoms share the space.", "Our own script averages the atoms' charges, and gives any maximum of the density on a bond between two like atoms of a non-metal or metalloid to those atoms.", "The values leave out spin–orbit coupling.", "The remaining notes are on the crystal's structure and ground state.", "Without spin–orbit coupling, a narrow gap in r²SCAN+rVV10 of a compound of Sb, Te, Hg or Tl can be too wide as well as too narrow."], "values": {"mean_charges_e": {"Li": 0.9, "Tl": 0.57, "Zr": 2.04, "Se": -1.12}, "mean_basin_volumes_Å3": {"Li": 4.0, "Tl": 28.6, "Zr": 13.6, "Se": 31.8}}, "structure": {"cell": {"a": 6.825, "b": 11.825, "c": 7.957, "beta": 106.37}, "sites": [["Li", "2a", 0, 0, 0], ["Tl", "2d", 0, 0.5, 0.5], ["Tl", "4h", 0, 0.1616, 0.5], ["Zr", "4g", 0, 0.3333, 0], ["Se", "4i", 0.279, 0, 0.806], ["Se", "8j", 0.2406, 0.1738, 0.2016]], "relaxed_in": "r²SCAN+rVV10", "starting_structure": "a calculated one from the Alexandria database"}, "ground_state": {"method": "r²SCAN+rVV10", "program": "our DFT code", "energy_above_hull_meV_per_atom": 2, "magnetic_order": "none"}, "run_times": {"this_property": ["Our DFT code, r²SCAN+rVV10 single point with Bader charges (12 atoms, 180 k-points): 22 s on 16 vCPUs (Intel Xeon)."]}}